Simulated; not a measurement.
{"formula": "La3Ir2", "space_group": "R-3c", "property": "Bader charges", "method": {"name": "r²SCAN, with Bader's analysis of the density", "program": "our DFT code", "known_error": "In our tests on over 100 crystals, our DFT code's and VASP's mean charges of an element differed by 0.01 e in the median, and by about 0.3 e at most, in perchlorates, where our DFT code's match a calculation with all the electrons."}, "notes": ["A Bader charge is not an oxidation state: in a salt it's usually smaller, and in an alloy it also counts how the atoms share the space.", "Our own script averages the atoms' charges, and gives any maximum of the density on a bond between two like atoms of a non-metal or metalloid to those atoms.", "Electrons between the atoms, as in an electride, count as an atom's unless the density has a maximum there.", "The values leave out spin–orbit coupling."], "structure": {"cell": {"a": 7.246, "c": 19.797}, "sites": [["La", "18e", 0.3298, 0, 0.25], ["Ir", "12c", 0, 0, 0.166]], "relaxed_in": "r²SCAN", "starting_structure": "a calculated one from the Alexandria database"}, "values": {"mean_charges_e": {"La": 1.27, "Ir": -1.91}, "mean_basin_volumes_Å3": {"La": 26.9, "Ir": 34.6}}, "ground_state": {"method": "r²SCAN", "program": "our DFT code", "energy_above_hull_meV_per_atom": 16, "magnetic_order": "none"}, "notes_on_the_results": {"notes": ["The remaining notes are on the crystal's structure and ground state.", "Another structure of this formula, one from the Materials Project in space group R-3, lies 5 meV per atom below the crystal."]}, "run_times": {"this_property": ["Our DFT code, r²SCAN single point with Bader charges (10 atoms, 7×7×7 k-mesh): 34 s on 4 vCPUs (AMD EPYC)."]}}